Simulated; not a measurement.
{"formula": "PbMgO3", "space_group": "R3c", "property": "phonon spectrum", "method": {"name": "harmonic phonons by finite displacements in r²SCAN", "program": "Our DFT code for the forces and phonopy 4.13 for the dynamical matrices, with our own scripts for the force constants, their interpolation and the sums", "known_error": "In our tests of r²SCAN on insulators without moments, the highest optical frequency at Γ, without any longitudinal shift, was typically 1.3% from the measured one (91 crystals) and the entropy at 298 K 1.2% (62), with nine in ten within about 6 and 4%, but one soft polar mode was 30% too low. Those tests had phonopy's usual interpolation, and not this one, which hasn't been tested against measurement. It's least sure for the softest sound waves, which it can make too stiff or too soft, and so for the displacements, above all in layers, chains or molecules."}, "notes": ["The force constants are from frozen waves at 4 distinct wavevectors, on a superlattice that is at least 10 Å across.", "The LO–TO splitting is from Born charges and ε∞ found by perturbation theory in our DFT code with r²SCAN.", "The optical frequencies at Γ are without the shift of the longitudinal modes.", "The sums over the modes are given whether or not the crystal survives to each temperature, and leave out anharmonicity and thermal expansion.", "An instability between the calculated wavevectors could be missed, as could a weak one to a uniform strain.", "The Debye temperature is that of a Debye spectrum with the same mean frequency, and can lie far from the usual one, which rests on the sound waves.", "Wavevectors q are in the reciprocal axes of the conventional cell.", "The vibrations are calculated without spin–orbit coupling, which can shift them with such heavy atoms.", "The remaining notes are on the crystal's structure and ground state.", "The gap in r²SCAN is typically 20 to 30% too narrow, by our tests."], "caution": "The crystal's structure or ground state is in some doubt; see the notes after the results.", "values": {"has_imaginary_modes": false, "highest_frequency_cm-1": 613, "optical_frequencies_at_gamma_cm-1": [134, 146, 146, 198, 249, 249, 280, 280, 305, 305, 314, 326, 326, 339, 380, 380, 387, 425, 425, 446, 475, 475, 496, 499, 570, 570, 585], "highest_longitudinal_frequency_at_gamma_cm-1": 613, "frequencies_at_zone_boundary_cm-1": {"q = (0, 1/2, 1)": [79, 89, 93, 109, 117, 140, 234, 249, 261, 280, 288, 292, 308, 322, 344, 355, 358, 370, 372, 405, 427, 452, 460, 471, 502, 522, 536, 557, 590, 606], "q = (1/2, 0, 1/2)": [95, 95, 98, 98, 120, 120, 236, 236, 275, 275, 295, 295, 317, 317, 327, 327, 373, 373, 408, 408, 419, 419, 454, 454, 504, 504, 555, 555, 600, 600], "q = (0, 0, 3/2)": [98, 98, 98, 98, 114, 114, 272, 272, 278, 278, 278, 278, 322, 322, 322, 322, 385, 385, 402, 402, 402, 402, 488, 488, 530, 530, 530, 530, 596, 596]}, "dispersion_cm-1": {"(ζ, 0, 0)": {"ζ = 0": [0, 0, 0, 134, 146, 149, 198, 249, 263, 280, 280, 305, 312, 314, 326, 332, 339, 380, 381, 387, 425, 446, 471, 475, 496, 499, 551, 570, 585, 613], "ζ = 3/4*": [74, 79, 104, 113, 125, 126, 235, 265, 271, 279, 280, 301, 318, 320, 328, 334, 362, 368, 402, 410, 415, 445, 459, 472, 500, 512, 543, 553, 595, 602], "ζ = 3/2": [79, 89, 93, 109, 117, 140, 234, 249, 261, 280, 288, 292, 308, 322, 344, 355, 358, 370, 372, 405, 427, 452, 460, 471, 502, 522, 536, 557, 590, 606]}, "(ζ, ζ, 0)": {"ζ = 0": [0, 0, 0, 134, 146, 149, 198, 249, 263, 280, 280, 305, 312, 314, 326, 332, 339, 380, 381, 387, 425, 446, 471, 475, 496, 499, 551, 570, 585, 613], "ζ = 1/3*": [88, 90, 95, 105, 119, 123, 242, 245, 264, 283, 285, 299, 307, 319, 335, 345, 368, 370, 399, 400, 422, 432, 457, 464, 505, 509, 547, 555, 597, 602], "ζ = 1/2": [79, 89, 93, 109, 117, 140, 234, 249, 261, 280, 288, 292, 308, 322, 344, 355, 358, 370, 372, 405, 427, 452, 460, 471, 502, 522, 536, 557, 590, 606]}, "(0, 0, ζ)": {"ζ = 0": [0, 0, 0, 134, 146, 146, 236, 249, 249, 280, 280, 305, 305, 326, 326, 339, 374, 380, 380, 387, 425, 425, 470, 475, 475, 499, 570, 570, 585, 602], "ζ = 3/4*": [53, 53, 81, 126, 132, 132, 239, 258, 258, 285, 285, 310, 310, 316, 329, 329, 377, 387, 387, 390, 420, 420, 476, 489, 489, 495, 560, 560, 590, 600], "ζ = 3/2": [98, 98, 98, 98, 114, 114, 272, 272, 278, 278, 278, 278, 322, 322, 322, 322, 385, 385, 402, 402, 402, 402, 488, 488, 530, 530, 530, 530, 596, 596]}}, "density_of_states": {"bin_width_cm-1": 40, "percent_of_modes": [0, 3, 12, 5, 0, 3, 10, 12, 10, 9, 9, 8, 7, 6, 5, 3]}, "mean_frequency_cm-1": 339, "mean_frequency_by_element_cm-1": {"Pb": 134, "Mg": 322, "O": 413}, "debye_temperature_of_the_mean_frequency_K": 650, "widest_gap_cm-1": 49, "branch_groups": [{"branches": 6, "range_cm-1": [0, 149], "kinetic_energy_percent": {"Pb": 87}}, {"branches": 22, "range_cm-1": [198, 570], "kinetic_energy_percent": {"O": 71, "Mg": 26}}, {"branches": 2, "range_cm-1": [585, 613], "kinetic_energy_percent": {"O": 93}}], "zero_point_energy_meV_per_atom": 63.0, "vibrational_free_energy_meV_per_atom": {"50 K": 63, "100 K": 61, "200 K": 53, "298 K": 36, "600 K": -50, "1000 K": -221}, "vibrational_entropy_J_per_K_mol_atoms": {"50 K": 1.3, "100 K": 4.5, "200 K": 12.3, "298 K": 19.3, "600 K": 34.6, "1000 K": 46.8}, "isochoric_heat_capacity_J_per_K_mol_atoms": {"50 K": 2.7, "100 K": 7.2, "200 K": 15.5, "298 K": 19.6, "600 K": 23.4, "1000 K": 24.4}, "isochoric_specific_heat_at_298_K_J_per_g_K": 0.351, "mean_on_site_force_constant_N_per_m": {"Pb": 318, "Mg": 160, "O": 174}, "rms_displacement_along_one_axis_at_298_K_Å": {"Pb": 0.061, "Mg": 0.073, "O": 0.076}, "rms_displacement_along_one_axis_at_0_K_Å": {"Pb": 0.028, "Mg": 0.049, "O": 0.054}, "rms_displacement_by_axis_at_298_K_Å": {"Pb": {"c": 0.064, "perpendicular to c": 0.06}, "Mg": {"c": 0.076, "perpendicular to c": 0.072}, "O": {"c": 0.08, "perpendicular to c": 0.073}}}, "structure": {"cell": {"a": 5.397, "c": 14.343}, "sites": [["Pb", "6a", 0, 0, 0], ["Mg", "6a", 0, 0, 0.2129], ["O", "18b", 0.0463, 0.3593, 0.2786]], "relaxed_in": "r²SCAN", "starting_structure": "a calculated one, made by putting other elements into a structure from the Materials Project or the Crystallography Open Database and relaxing it with the learned potential PET-OMat"}, "ground_state": {"method": "r²SCAN", "program": "our DFT code", "energy_above_hull_meV_per_atom": 0, "magnetic_order": "none"}, "notes_on_the_results": {"notes": ["For the interpolation, each force constant, apart from the dipoles' part, which is summed by Ewald's method, is shared among its pair's periodic images, with weights that fall as the seventh power of their distance, and the shares are then adjusted to meet Born and Huang's conditions of rotational invariance and zero stress. That leaves the modes at the superlattice's own wavevectors as they were calculated.", "The zone's boundary is listed only where a wave doubles the cell. The softest mode there has 90% of its kinetic energy on Pb, and moves the atoms mostly along c. Pb moves furthest.", "The dispersion's lines are in the reciprocal axes of the conventional cell, and run from Γ up to the wave that doubles the primitive cell. A point with * is interpolated, which is least sure for the lowest branches, and can make a real mode imaginary, or an imaginary one real. At ζ = 0 the longitudinal modes have their shift for that direction.", "The remaining notes are on the crystal's structure and ground state.", "Only estimates put some other structures of this formula higher, so one may still be lower. They rest partly on a stored DFT result in VASP's r²SCAN, shifted by a fit to the scale of our DFT code's r²SCAN, and partly on structures that a learned potential relaxed, and DFT didn't."]}, "run_times": {"this_property": ["Our DFT code, r²SCAN single point, 11 runs (10 atoms, 6×6×6 k-mesh): 16 to 32 s each on 4 vCPUs (Intel Xeon), summing to 5.2 min.", "Our DFT code, r²SCAN single point, 35 runs (20 atoms, 108 k-points): 6 to 24 s each on 16 vCPUs, summing to 9.6 min.", "Our DFT code, r²SCAN DFPT permittivity and Born charges with their ground state (10 atoms, 6×6×6 k-mesh, further k-points of its own for the field's response): 18 s on 16 vCPUs (Intel Xeon).", "phonopy, phonon spectrum and thermal properties from given force constants (10 atoms): 3 s on 4 vCPUs (Intel Xeon).", "phonopy, phonon spectrum and thermal properties from given force constants (10 atoms): 23 s on 1 vCPU (Intel Xeon).", "phonopy, phonon density of states from given force constants (10 atoms): 10 s on 1 vCPU (Intel Xeon).", "phonopy, phonon dispersion from given force constants (10 atoms): 1 s on 1 vCPU (Intel Xeon).", "Together these used 3.0 vCPU-hours."]}}